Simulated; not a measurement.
{"formula": "CsHoZnTe3", "space_group": "Cmcm", "property": "point defect", "of": {"defect": "Zr on Ho's site"}, "method": {"name": "HSE06 supercell at one k-point, with the atoms held where r²SCAN+rVV10 left them after a search in PBEsol, and corrected for its size", "program": "VASP 6.6.1, with our DFT code for the band gap and the permittivities, and pydefect 0.10.1 for the correction"}, "notes": ["Charges from +1 to −1 were calculated, in a supercell of 48 atoms whose images lie 10.6 Å apart. There, at one mean-value k-point, away from Γ, VASP relaxed twelve defect structures with PBEsol, and then, with r²SCAN+rVV10, the best at each charge that the defect held. A relaxation stops, often at its first step in the second functional, once it is predicted to gain under 4 meV more in the first or 8 meV in the second, and that gain is counted. One that runs out of steps may have up to 50 meV left. The size correction (after Kumagai and Oba) uses a static permittivity of 7.1 to 13.7 by axis.", "Where Zr has a partly filled d or f shell, its levels are less sure, since its structures and spins come from semilocal functionals, and a hybrid too can misplace such a shell.", "Each charge's spin was chosen at a k-point that splits degenerate levels, and in PBEsol unless another came close there, so a higher one may be the true one. Only the nearest neighbours are listed, so longer bonds may be left out.", "The remaining notes are on the crystal's structure and ground state.", "Ho is calculated as trivalent, with its 4f electrons held in the core, so their moment and levels are left out. Its PAW file is pslibrary's, regenerated with an added f projector that was set by agreement with VASP.", "The gap in r²SCAN+rVV10 is typically 20 to 30% too narrow, by our tests.", "With spin–orbit coupling a gap in r²SCAN+rVV10 is usually too narrow, so it needn't be nearer the real one than the gap without.", "The ground state's values with spin–orbit coupling are our DFT code's without it, plus the changes that VASP finds in r²SCAN, since our DFT code can't add it with our PAW files that hold 4f electrons in the core."], "caution": "Some of these results are doubtful; see the notes after them.", "structure": {"cell": {"a": 4.364, "b": 16.744, "c": 11.568}, "sites": [["Cs", "4c", 0, 0.2554, 0.25], ["Ho", "4a", 0, 0, 0], ["Zn", "4c", 0, 0.5402, 0.25], ["Te", "4c", 0, 0.9419, 0.25], ["Te", "8f", 0, 0.3775, 0.5562]], "relaxed_in": "r²SCAN+rVV10", "starting_structure": "a measured one from the Crystallography Open Database"}, "values": {"host_band_gap_eV": 2.07, "stable_charges": [1, 0, -1], "transition_levels": [{"charges": "+1/0", "above_valence_band_eV": 1.14, "below_conduction_band_eV": 0.93}, {"charges": "0/-1", "above_valence_band_eV": 1.99, "below_conduction_band_eV": 0.08}]}, "ground_state": {"method": "r²SCAN+rVV10", "program": "our DFT code", "energy_above_hull_meV_per_atom": 0, "magnetic_order_without_4f_moments": "none"}, "notes_on_the_results": {"notes": ["VASP then ran HSE06 on three of the defect's structures and on the perfect cell, with the atoms held. Those are the states that were stable in r²SCAN or might become so, with any other spin that lay lowest in PBEsol but that neither of the two could hold, and the hybrid hasn't tested any other charge. The valence-band top is the perfect cell's highest level, moved by r²SCAN's step from its k-point to the true top, and the gap of 2.1 eV is HSE06's by our DFT code. These values leave out spin–orbit coupling, which narrows the ground state's gap by 0.23 eV. The 4f electrons of Ho are held in the core, so any band edge, level or trapping that they would bring is left out.", "As the Fermi level rises through the gap, the defect's charge goes from +1 to 0, then −1. (+1/0) lies 1.14 eV above the valence-band top and 0.93 eV below the conduction-band bottom. (0/−1) lies 1.99 eV above the valence-band top and 0.08 eV below the conduction-band bottom.", "Counting from the valence-band top, the study from r²SCAN+rVV10's energies, in the same gap, has (+1/0) at 1.16 eV; (0/−1) at 1.87 eV.", "At a charge of +1, it has 6 Te at 2.95 Å and 4 Zn at 3.67 to 3.70 Å, where Ho had 6 Te at 3.06 Å and 4 Zn at 3.68 Å. At a charge of 0, with one unpaired electron and 89% of the atoms' spin on one Zr, it has 6 Te at 2.99 Å and 4 Zn at 3.66 to 3.71 Å, where Ho had 6 Te at 3.06 Å and 4 Zn at 3.68 Å. At a charge of −1, with two unpaired electrons and 78% of the atoms' spin on one Zr, it has 6 Te at 3.01 to 3.03 Å and 4 Zn at 3.64 to 3.70 Å, where Ho had 6 Te at 3.06 Å and 4 Zn at 3.68 Å.", "The level (0/−1) lies so near the conduction-band bottom that the charge −1 may not be stable.", "The remaining notes are on the crystal's structure and ground state.", "The ground state's band edges weren't searched for again with spin–orbit coupling, so its gap with that may be too wide."], "on_the_method": {"known_error": "Twenty donors' levels were 0.13 eV from measured ones on average, but the eight deeper than 0.1 eV were 0.3 off and the worst 1.2."}}, "run_times": {"this_property": ["Our DFT code, r²SCAN single point, 2 runs (12 atoms): 16 s (24 k-points) and 21 s (120 k-points) on 4 vCPUs (AMD EPYC).", "Our DFT code, r²SCAN single point with band energies (12 atoms, 24 k-points, bands at 49 k-points): 11 s on 16 vCPUs (Intel Xeon).", "Our DFT code, r²SCAN single point with band energies (12 atoms, 24 k-points, bands at 8 k-points): 17 s on 4 vCPUs (AMD EPYC).", "Our DFT code, HSE06 single point with band energies (12 atoms, 24 k-points, bands at 1 k-point): 3.4 min on 16 vCPUs (AMD EPYC).", "Our DFT code, r²SCAN single point with band energies (12 atoms, 81 k-points, bands at 4 k-points): 23 s on 4 vCPUs (AMD EPYC).", "Our DFT code, r²SCAN DFPT Γ-point phonons, permittivity and Born charges with their ground state (12 atoms, 48 k-points, 768-point k-mesh for the field's response in a reduced basis): 18 min on 16 vCPUs (AMD EPYC).", "pydefect, finite-size charge corrections, 14 runs: 2 to 3 s each on 4 vCPUs, summing to 32 s.", "Its runs, timed or not, include those on the perfect crystal, and the semilocal search for the defect's structures."]}}